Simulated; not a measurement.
{"formula": "CaTc2O8", "space_group": "P-3m1", "property": "Bader charges", "method": {"name": "r²SCAN+rVV10, with Bader's analysis of the density", "program": "our DFT code", "known_error": "In our tests on over 100 crystals, our DFT code's and VASP's mean charges of an element differed by 0.01 e in the median, and by about 0.3 e at most, in perchlorates, where our DFT code's match a calculation with all the electrons."}, "notes": ["Sites are numbered by element in the order of the structure's list, and are given only where an element's atoms differ by 0.05 e or more.", "A Bader charge is not an oxidation state: in a salt it's usually smaller, and in an alloy it also counts how the atoms share the space.", "Our own script averages the atoms' charges, and gives any maximum of the density on a bond between two like atoms of a non-metal or metalloid to those atoms.", "The remaining notes are on the crystal's structure and ground state.", "The gap in r²SCAN+rVV10 is typically 20 to 30% too narrow, by our tests."], "caution": "The crystal's structure or ground state is in some doubt; see the notes after the results.", "structure": {"cell": {"a": 6.28, "c": 4.939}, "sites": [["Ca", "1a", 0, 0, 0], ["Tc", "2d", "1/3", "2/3", 0.3505], ["O", "2d", "1/3", "2/3", 0.6928], ["O", "6i", 0.183, 0.817, 0.2438]], "relaxed_in": "r²SCAN+rVV10", "starting_structure": "a calculated one from the Open Quantum Materials Database"}, "values": {"mean_charges_e": {"Ca": 1.69, "Tc": 2.63, "O": -0.87}, "charges_of_unlike_sites_e": {"O1": -0.77, "O2": -0.9}, "mean_basin_volumes_Å3": {"Ca": 12.3, "Tc": 10.6, "O": 16.9}}, "ground_state": {"method": "r²SCAN+rVV10", "program": "our DFT code", "energy_above_hull_meV_per_atom": 11, "magnetic_order": "none"}, "notes_on_the_results": {"notes": ["The remaining notes are on the crystal's structure and ground state.", "The crystal's relaxation began in space group P-3 with 11 atoms in the primitive cell, and ended within 0.03 Å of the higher symmetry of space group P-3m1.", "The crystal lies 11 meV per atom above another structure of this formula, one built by analogy with a form of SrTc₂O₈, in space group R-3."]}, "run_times": {"this_property": ["Our DFT code, r²SCAN+rVV10 single point with Bader charges (11 atoms, 252 k-points): 22 s on 4 vCPUs (Intel Xeon)."]}}